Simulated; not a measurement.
{"material": "amorphous SiO₂/largely crystalline HfO₂ with an oxide layer of 75% Dy and 25% Ce", "family": "dipole layers between amorphous silica and largely crystalline hafnia", "design": {"dopant": "Ce", "codopant": "Dy", "share": 75}, "added_cations_1e14_per_cm2": {"Ce": 1.81, "Dy": 5.44}, "method": "Learned potentials made this structure. NEP89 quenched the two films, and PET-MAD relaxed them, and then, with every mass set to 25 u, melted the middle of the stack at 5000 K, held it at 3200 K for 4.5 ps, cooled it to 1400 K in 9 ps and then to 100 K, and relaxed it. r²SCAN in our DFT code at 500 eV (PAW, Γ point, dipole correction) then relaxed it for up to 12 steps, towards 0.12 eV/Å. Atoms tagged 0 stayed where the potentials put them, and those tagged 2 moved as one body. The undoped stacks' and crystalline oxides' values were calculated beforehand in our DFT code, with the same PAW files. A threshold shift is the vacuum step of a blank, which is the same stack with a layer of HfO₂, less this stack's. The learned potential is poor for open 4f shells, so it melted Y in place of Dy, and only the DFT relaxation tells the two apart. There Dy is trivalent, with its 4f electrons held in the core, so their levels are left out of the gap.", "check_against_measurements": "This method missed its check: for six elements, differences between mean shifts were 0.32 V off, where 0.25 was allowed and predicting no change gives 0.44. That supports a large change's direction, and not its size. The other quantities are unchecked. No measured shift was compared for Ce. Measured with Dy alone, in other stacks: about −0.25 V from a 1 nm cap, of which an unknown share reached the interface (Van Elshocht et al., Journal of Vacuum Science and Technology B 27, 209, 2009).", "limits": "There is no silicon channel, gate metal or fixed charge, and the layer was put at the interface by hand. The potentials have no explicit long-range electrostatics. PET-MAD's energies favour large dipoles more than r²SCAN's do, so it probably exaggerates differences between layers. The slab's free faces can set its gap. The melt's height is fixed by an assumed volume for each oxide, which the added thickness mostly repeats.", "note": "This is one small glass. Its step scatters from glass to glass by 0.6 to 1.2 V, depending on the layer, so only the mean of many is a prediction. A state's shares are as our DFT code divides it among the atoms, and another division would give other shares.", "caution": "Some of these results are doubtful; see the notes after them.", "zero_of_the_shifts": "The blank only adds HfO₂ to HfO₂, which should shift nothing, yet its vacuum step lies 0.26 ± 0.05 V from that of the stack with no layer, for an unknown cause. So the zero of these shifts is unsure by about that much, and those from the blank were mostly more negative than the measured ones.", "threshold_shift_of_all_cells_V": {"mean": -0.515, "standard_error": 0.065, "cells": 123, "mean_from_the_stack_with_no_layer": -0.246}, "r2SCAN": {"vacuum_step_hafnia_less_silica_eV": -1.839, "slab_gap_eV": 1.295, "highest_filled_state_shares": {"O": 0.94, "Si": 0.01, "Hf": 0.03, "Dy": 0.01, "Ce": 0.01}, "lowest_empty_state_shares": {"O": 0.03, "Si": 0.0, "Hf": 0.0, "Dy": 0.0, "Ce": 0.97}, "threshold_shift_V": 0.136, "largest_force_left_eV_per_angstrom": 1.029, "dopants": {"Ce": {"effective_coordination_number": 4.55, "oxygen_bond_angstrom": 2.221, "share_of_its_oxygens_on_Si": 0.64, "share_of_its_oxygens_on_Hf": 0.45}, "Dy": {"effective_coordination_number": 5.38, "oxygen_bond_angstrom": 2.257, "share_of_its_oxygens_on_Si": 0.54, "share_of_its_oxygens_on_Hf": 0.5}}, "Si_O_Si_bridges": 40, "oxygens_on_one_Si": 16, "O_O_bonds": 0}, "structure_from_the_learned_potentials": {"cell_angstrom": [10.5, 10.5, 29.0], "elements": "O O O O O Si Si Si Si O Si Si O O O O O O O O Si Si O O Si Si O O O O Si O O Si Si O O Si O O Si Si Si Si O Si O O O O O O Si Si O O O Si O O O O O Si O O O O O Si O O Hf O Hf Hf Hf Hf O O O O O O O O O O O Hf O O O O O O O O O O O O O O Hf Hf Hf O O O O O Hf Hf Hf O O O O O Hf Hf Hf Hf Hf Hf O Hf O Hf Hf O O O O O Hf Hf O O Hf O O O Dy O O O Dy Dy O O O O Ce Ce Dy O Dy O Dy O O O O", "tags": "011010011110010011100101011000111100001111111011100001110000000000111001221111211121211221222121121212211212212121211212122122221122111121222112111111111111111111111", "positions_angstrom": [[1.5, 6.109, 8.5], [0.351, 2.306, 11.241], [0.905, 10.14, 11.16], [9.453, 1.032, 5.173], [8.08, 6.858, 12.756], [4.208, 8.184, 6.178], [9.647, 2.476, 5.968], [6.832, 6.19, 11.918], [10.396, 8.841, 11.167], [3.912, 9.106, 10.442], [8.153, 4.694, 9.411], [3.072, 6.487, 8.367], [7.533, 4.379, 7.869], [0.478, 8.014, 12.45], [8.498, 3.562, 5.554], [2.8, 2.696, 7.492], [2.006, 1.387, 9.641], [4.82, 2.012, 13.435], [5.361, 0.614, 11.142], [9.347, 2.106, 7.531], [7.524, 4.675, 6.283], [9.506, 2.133, 14.287], [7.769, 8.031, 7.612], [3.822, 10.113, 13.087], [6.704, 9.218, 7.642], [0.045, 6.716, 8.811], [8.906, 2.583, 12.848], [3.265, 4.152, 5.408], [8.193, 6.123, 5.898], [9.105, 8.671, 5.372], [5.135, 0.53, 12.78], [3.239, 1.72, 15.671], [9.688, 0.678, 9.554], [10.415, 9.95, 15.372], [9.963, 10.041, 5.684], [0.976, 9.902, 5.165], [5.645, 8.907, 6.457], [2.952, 1.328, 8.357], [9.669, 10.458, 16.707], [9.128, 10.45, 19.825], [9.628, 3.315, 11.568], [4.28, 7.6, 10.962], [0.59, 1.007, 10.345], [4.389, 2.565, 14.876], [7.174, 5.468, 10.47], [2.338, 2.895, 5.936], [10.088, 8.395, 15.043], [3.772, 6.586, 9.82], [8.636, 3.38, 10.251], [3.351, 7.867, 7.531], [0.69, 3.065, 5.803], [9.98, 10.101, 7.307], [4.397, 5.188, 6.046], [4.934, 10.236, 9.846], [6.009, 9.275, 9.103], [3.707, 4.354, 17.855], [5.934, 4.643, 5.843], [2.359, 10.478, 5.78], [3.961, 5.355, 7.614], [3.424, 9.337, 5.358], [2.252, 0.192, 7.412], [2.692, 1.472, 5.185], [4.458, 0.77, 8.62], [8.807, 7.499, 6.505], [10.143, 7.243, 7.368], [4.354, 6.725, 5.431], [0.147, 7.916, 9.863], [9.484, 5.588, 9.21], [10.159, 4.735, 12.054], [9.003, 0.622, 8.088], [7.481, 0.161, 7.658], [3.463, 7.21, 12.307], [3.884, 4.984, 23.406], [5.034, 3.233, 23.831], [5.298, 8.523, 19.49], [5.321, 3.018, 18.275], [8.209, 8.643, 19.667], [0.17, 10.47, 18.448], [10.284, 3.243, 23.835], [8.944, 3.527, 20.146], [3.983, 6.915, 19.746], [1.455, 3.494, 20.07], [2.592, 3.241, 23.782], [0.941, 4.889, 17.443], [5.355, 4.984, 22.017], [7.326, 9.04, 15.478], [1.483, 6.595, 20.058], [5.354, 8.486, 22.015], [10.281, 10.242, 23.83], [3.233, 10.463, 16.829], [7.839, 10.24, 23.78], [7.881, 8.49, 21.823], [5.356, 1.487, 22.012], [6.521, 3.218, 20.101], [2.59, 10.238, 23.777], [1.849, 1.211, 18.039], [9.859, 1.991, 18.434], [2.634, 1.493, 21.822], [6.534, 0.102, 13.465], [2.632, 8.491, 21.818], [7.003, 1.635, 18.039], [5.032, 10.236, 23.827], [5.029, 6.734, 23.83], [8.293, 2.52, 15.314], [5.67, 8.32, 16.233], [1.22, 10.242, 22.304], [3.03, 1.292, 19.738], [7.883, 4.988, 21.825], [10.28, 6.739, 23.831], [6.854, 8.43, 18.141], [7.838, 6.743, 23.78], [9.826, 8.368, 18.572], [6.473, 3.237, 22.305], [8.118, 1.713, 19.655], [1.223, 3.243, 22.306], [4.065, 8.05, 14.969], [3.856, 9.888, 20.003], [7.884, 1.492, 21.824], [1.368, 10.222, 20.203], [7.842, 3.24, 23.782], [3.019, 4.986, 19.646], [3.882, 8.486, 23.403], [9.133, 8.489, 23.408], [7.579, 5.02, 19.62], [6.469, 6.736, 22.306], [9.136, 4.989, 23.409], [2.588, 6.741, 23.773], [3.888, 1.486, 23.406], [1.708, 9.084, 17.849], [10.434, 3.851, 18.866], [6.471, 10.238, 22.305], [0.104, 8.491, 22.018], [3.988, 3.126, 19.975], [9.217, 5.598, 18.657], [3.609, 3.995, 14.704], [6.729, 4.546, 17.856], [9.136, 1.492, 23.409], [2.373, 8.376, 19.622], [0.106, 1.495, 22.019], [2.633, 4.986, 21.82], [1.218, 6.74, 22.302], [6.825, 6.893, 20.179], [6.622, 9.996, 20.204], [0.104, 4.99, 22.016], [7.087, 0.743, 15.96], [5.635, 2.792, 15.929], [8.899, 9.279, 11.409], [4.321, 1.234, 18.179], [10.276, 6.83, 17.017], [8.066, 9.072, 13.337], [1.551, 10.127, 15.396], [6.043, 5.282, 13.028], [9.628, 0.417, 14.235], [5.842, 7.439, 11.434], [7.243, 4.698, 15.514], [2.374, 8.641, 13.662], [10.254, 6.234, 13.511], [0.375, 2.792, 14.797], [1.941, 3.497, 16.051], [5.083, 10.326, 16.037], [4.188, 6.012, 14.083], [9.112, 5.692, 15.521], [4.235, 8.688, 17.779], [5.875, 6.291, 15.694], [1.802, 6.565, 14.434]]}, "structure_after_r2SCAN": {"cell_angstrom": [10.5, 10.5, 29.0], "elements": "O O O O O Si Si Si Si O Si Si O O O O O O O O Si Si O O Si Si O O O O Si O O Si Si O O Si O O Si Si Si Si O Si O O O O O O Si Si O O O Si O O O O O Si O O O O O Si O O Hf O Hf Hf Hf Hf O O O O O O O O O O O Hf O O O O O O O O O O O O O O Hf Hf Hf O O O O O Hf Hf Hf O O O O O Hf Hf Hf Hf Hf Hf O Hf O Hf Hf O O O O O Hf Hf O O Hf O O O Dy O O O Dy Dy O O O O Ce Ce Dy O Dy O Dy O O O O", "tags": "011010011110010011100101011000111100001111111011100001110000000000111001221111211121211221222121121212211212212121211212122122221122111121222112111111111111111111111", "positions_angstrom": [[1.5, 6.109, 8.5], [0.25, 2.236, 11.347], [0.783, 10.098, 11.265], [9.453, 1.032, 5.173], [7.744, 6.583, 12.695], [4.208, 8.184, 6.178], [9.647, 2.476, 5.968], [6.49, 6.021, 11.836], [10.27, 8.744, 11.168], [3.833, 9.151, 10.339], [8.082, 4.722, 9.405], [3.072, 6.487, 8.367], [7.533, 4.379, 7.869], [0.45, 7.836, 12.356], [8.498, 3.562, 5.554], [2.8, 2.696, 7.492], [1.956, 1.335, 9.65], [4.496, 2.018, 13.211], [5.432, 0.64, 11.014], [9.347, 2.106, 7.531], [7.524, 4.675, 6.283], [8.977, 2.149, 14.258], [7.769, 8.031, 7.612], [3.834, 10.117, 12.798], [6.704, 9.218, 7.642], [0.034, 6.729, 8.813], [8.628, 2.755, 12.79], [3.265, 4.152, 5.408], [8.193, 6.123, 5.898], [9.105, 8.671, 5.372], [5.075, 0.639, 12.605], [2.561, 1.634, 15.294], [9.659, 0.636, 9.572], [9.778, 9.8, 15.002], [9.963, 10.041, 5.684], [0.976, 9.902, 5.165], [5.645, 8.907, 6.457], [2.952, 1.328, 8.357], [8.926, 10.089, 16.347], [8.048, 9.976, 19.636], [9.558, 3.338, 11.568], [4.135, 7.657, 10.916], [0.535, 0.984, 10.386], [3.831, 2.425, 14.643], [6.91, 5.338, 10.403], [2.338, 2.895, 5.936], [9.28, 8.377, 14.39], [3.773, 6.57, 9.81], [8.67, 3.42, 10.182], [3.351, 7.867, 7.531], [0.69, 3.065, 5.803], [9.98, 10.101, 7.307], [4.397, 5.188, 6.046], [4.932, 10.222, 9.779], [6.006, 9.233, 9.1], [2.949, 4.118, 17.559], [5.934, 4.643, 5.843], [2.359, 10.478, 5.78], [3.961, 5.355, 7.614], [3.424, 9.337, 5.358], [2.252, 0.192, 7.412], [2.692, 1.472, 5.185], [4.458, 0.77, 8.62], [8.807, 7.499, 6.505], [10.143, 7.243, 7.368], [4.354, 6.725, 5.431], [0.152, 8.001, 9.786], [9.345, 5.746, 9.285], [10.133, 4.742, 12.026], [9.003, 0.622, 8.088], [7.481, 0.161, 7.658], [3.182, 7.324, 12.154], [2.752, 4.558, 23.181], [3.902, 2.807, 23.606], [4.127, 8.186, 19.123], [4.418, 2.724, 18.076], [7.03, 8.232, 19.487], [-0.915, 9.885, 18.224], [9.152, 2.817, 23.61], [8.031, 3.056, 19.914], [2.829, 6.572, 19.346], [0.382, 2.909, 19.854], [1.46, 2.815, 23.557], [0.382, 4.538, 17.694], [4.223, 4.558, 21.792], [6.563, 8.828, 15.218], [0.298, 6.238, 19.893], [4.222, 8.06, 21.79], [9.149, 9.816, 23.605], [2.524, 10.415, 16.5], [6.707, 9.814, 23.555], [6.749, 8.064, 21.598], [4.223, 1.062, 21.787], [5.532, 2.873, 19.883], [1.457, 9.812, 23.552], [0.901, 0.54, 17.822], [8.817, 1.394, 18.204], [1.501, 1.067, 21.597], [6.374, 0.2, 13.402], [1.5, 8.066, 21.593], [6.047, 1.257, 17.855], [3.899, 9.81, 23.602], [3.897, 6.308, 23.605], [7.627, 2.445, 15.154], [4.895, 8.202, 15.98], [0.088, 9.817, 22.079], [1.96, 0.93, 19.501], [6.75, 4.563, 21.6], [9.148, 6.313, 23.606], [5.759, 8.077, 17.878], [6.706, 6.317, 23.556], [8.547, 7.943, 18.299], [5.341, 2.811, 22.08], [7.112, 1.269, 19.476], [0.091, 2.817, 22.082], [3.23, 7.972, 14.702], [2.747, 9.514, 19.742], [6.752, 1.066, 21.599], [0.24, 9.786, 19.986], [6.709, 2.814, 23.557], [1.896, 4.566, 19.287], [2.75, 8.06, 23.178], [8.0, 8.063, 23.183], [6.698, 4.614, 19.427], [5.337, 6.31, 22.081], [8.003, 4.563, 23.184], [1.456, 6.315, 23.548], [2.755, 1.06, 23.181], [0.42, 8.254, 17.71], [9.461, 3.221, 18.534], [5.338, 9.812, 22.08], [-1.028, 8.066, 21.793], [2.905, 2.814, 19.674], [8.373, 5.026, 18.406], [3.236, 3.9, 14.409], [5.855, 4.247, 17.654], [8.004, 1.066, 23.184], [1.224, 7.96, 19.49], [-1.027, 1.069, 21.794], [1.501, 4.56, 21.595], [0.086, 6.314, 22.077], [5.79, 6.446, 19.919], [5.482, 9.569, 19.974], [-1.028, 4.564, 21.791], [6.488, 0.567, 15.751], [4.997, 2.538, 15.777], [8.768, 9.103, 11.443], [3.364, 0.984, 17.991], [9.553, 6.417, 17.178], [7.523, 8.771, 13.16], [0.918, 9.835, 15.157], [5.516, 5.206, 12.847], [9.192, 0.503, 14.029], [5.683, 7.471, 11.451], [6.555, 4.566, 15.41], [2.129, 9.057, 13.201], [9.867, 6.195, 13.548], [-0.275, 2.793, 15.014], [1.442, 3.875, 15.713], [4.402, 10.227, 15.732], [3.53, 5.928, 13.866], [8.431, 5.511, 15.436], [3.264, 8.603, 17.371], [5.132, 6.183, 15.441], [1.17, 5.762, 14.746]]}, "notes_on_the_results": {"known_limit": "Where our DFT code holds a lanthanide's 4f shell in the core, it uses pslibrary's PAW files with an added f projector. That projector was set by agreement with VASP, so a repeat in VASP isn't wholly independent. "}, "run_times": ["melt and quench of 2 cells with the learned potential PET-MAD, 64 runs (165 atoms): 2,135 to 6,013 s each on 4 vCPUs (AMD EPYC, Intel Xeon).", "r²SCAN relaxation in our DFT code, 128 runs (165 atoms): 300 to 4,334 s each on 16 vCPUs (AMD EPYC, Intel Xeon).", "HSE06 single point in our DFT code, 4 runs (165 atoms): 596 to 1,143 s each on 16 vCPUs (AMD EPYC, Intel Xeon)."]}